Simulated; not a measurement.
{"formula": "CuGa6Sb7Te8Cl24", "space_group": "P-1", "property": "electric field gradients and quadrupole couplings", "method": {"name": "r²SCAN+rVV10", "program": "dft", "known_error": "In our tests on 74 crystals, 83 quadrupole couplings of various elements lay typically 10% from the measured ones, and within 25% four times in five, though small ones can be far off."}, "notes": ["The gradients are for atoms at rest. Vzz is the tensor's principal value of largest size. A coupling is the size of eQVzz/h, for the isotope's tabulated quadrupole moment Q (Stone, IAEA, INDC(NDS)-0833, 2021). A site's number counts its element's sites in the structure's order.", "Spin–orbit coupling is left out, which can move the gradients at and beside Sb and Te. In our tests it moved some heavy elements' by next to nothing, and Bi's in Bi₂Se₃ by over half.", "The remaining notes are on the crystal's structure and ground state.", "r²SCAN+rVV10 puts Cu's and Ag's filled d levels too high, so such a compound's gap is typically 1 to 2 eV too narrow, and can close.", "With spin–orbit coupling a gap in r²SCAN+rVV10 is usually too narrow, so it needn't be nearer the real one than the gap without."], "caution": "Some of these results are doubtful; see the notes after them.", "values": {"sites": {"Cu": {"Vzz_1e21_V_per_m2": -7.81, "asymmetry": 0.43, "Vzz_axis": "towards a neighbouring Cl", "isotope": "63Cu", "quadrupole_coupling_size_MHz": 41.5, "highest_NQR_line_MHz": 21.4}, "Ga1": {"Vzz_1e21_V_per_m2": 4.27, "asymmetry": 0.95, "isotope": "69Ga", "quadrupole_coupling_size_MHz": 17.7, "highest_NQR_line_MHz": 10.1}, "Ga2": {"Vzz_1e21_V_per_m2": 2.03, "asymmetry": 0.92, "isotope": "69Ga", "quadrupole_coupling_size_MHz": 8.4, "highest_NQR_line_MHz": 4.75}, "Ga3": {"Vzz_1e21_V_per_m2": 1.94, "asymmetry": 0.48, "isotope": "69Ga", "quadrupole_coupling_size_MHz": 8.02, "highest_NQR_line_MHz": 4.16}, "Sb1": {"Vzz_1e21_V_per_m2": -1.84, "asymmetry": 0.78, "isotope": "121Sb", "quadrupole_coupling_size_MHz": 24.2, "highest_NQR_line_MHz": 6.65}, "Sb2": {"Vzz_1e21_V_per_m2": -16.3, "asymmetry": 0.34, "isotope": "121Sb", "quadrupole_coupling_size_MHz": 213, "highest_NQR_line_MHz": 62.6}, "Sb3": {"Vzz_1e21_V_per_m2": -14.5, "asymmetry": 0.2, "isotope": "121Sb", "quadrupole_coupling_size_MHz": 191, "highest_NQR_line_MHz": 56.8}, "Sb4": {"Vzz_1e21_V_per_m2": -15.1, "asymmetry": 0.39, "isotope": "121Sb", "quadrupole_coupling_size_MHz": 198, "highest_NQR_line_MHz": 57.7}, "Te1": {"Vzz_1e21_V_per_m2": -21.2, "asymmetry": 0.42}, "Te2": {"Vzz_1e21_V_per_m2": -24.6, "asymmetry": 0.63}, "Te3": {"Vzz_1e21_V_per_m2": -17.3, "asymmetry": 0.98}, "Te4": {"Vzz_1e21_V_per_m2": 10.7, "asymmetry": 0.89}, "Cl1": {"Vzz_1e21_V_per_m2": 16.3, "asymmetry": 0.15, "isotope": "35Cl", "quadrupole_coupling_size_MHz": 32.3, "highest_NQR_line_MHz": 16.2}, "Cl2": {"Vzz_1e21_V_per_m2": 16.1, "asymmetry": 0.25, "isotope": "35Cl", "quadrupole_coupling_size_MHz": 31.8, "highest_NQR_line_MHz": 16.1}, "Cl3": {"Vzz_1e21_V_per_m2": 17.0, "asymmetry": 0.12, "isotope": "35Cl", "quadrupole_coupling_size_MHz": 33.6, "highest_NQR_line_MHz": 16.8}, "Cl4": {"Vzz_1e21_V_per_m2": -13.3, "asymmetry": 0.97, "isotope": "35Cl", "quadrupole_coupling_size_MHz": 26.3, "highest_NQR_line_MHz": 15.1}, "Cl5": {"Vzz_1e21_V_per_m2": 16.7, "asymmetry": 0.17, "isotope": "35Cl", "quadrupole_coupling_size_MHz": 33.0, "highest_NQR_line_MHz": 16.6}, "Cl6": {"Vzz_1e21_V_per_m2": 19.3, "asymmetry": 0.03, "isotope": "35Cl", "quadrupole_coupling_size_MHz": 38.2, "highest_NQR_line_MHz": 19.1}, "Cl7": {"Vzz_1e21_V_per_m2": 15.9, "asymmetry": 0.44, "isotope": "35Cl", "quadrupole_coupling_size_MHz": 31.5, "highest_NQR_line_MHz": 16.3}, "Cl8": {"Vzz_1e21_V_per_m2": 14.7, "asymmetry": 0.51, "isotope": "35Cl", "quadrupole_coupling_size_MHz": 28.9, "highest_NQR_line_MHz": 15.1}, "Cl9": {"Vzz_1e21_V_per_m2": 15.1, "asymmetry": 0.37, "isotope": "35Cl", "quadrupole_coupling_size_MHz": 29.8, "highest_NQR_line_MHz": 15.2}, "Cl10": {"Vzz_1e21_V_per_m2": 16.7, "asymmetry": 0.08, "isotope": "35Cl", "quadrupole_coupling_size_MHz": 33.1, "highest_NQR_line_MHz": 16.6}, "Cl11": {"Vzz_1e21_V_per_m2": 16.8, "asymmetry": 0.22, "isotope": "35Cl", "quadrupole_coupling_size_MHz": 33.1, "highest_NQR_line_MHz": 16.7}, "Cl12": {"Vzz_1e21_V_per_m2": 16.7, "asymmetry": 0.29, "isotope": "35Cl", "quadrupole_coupling_size_MHz": 33.0, "highest_NQR_line_MHz": 16.7}}}, "structure": {"cell": {"a": 11.68, "b": 11.967, "c": 12.315, "alpha": 112.16, "beta": 111.46, "gamma": 100.39}, "sites": [["Cu", "1a", 0, 0, 0], ["Ga", "2i", 0.0235, 0.7119, 0.798], ["Ga", "2i", 0.0807, 0.7833, 0.3932], ["Ga", "2i", 0.3762, 0.1659, 0.2416], ["Sb", "1e", 0.5, 0.5, 0], ["Sb", "2i", 0.2914, 0.1942, 0.6329], ["Sb", "2i", 0.352, 0.7761, 0.0945], ["Sb", "2i", 0.3564, 0.5377, 0.2573], ["Te", "2i", 0.2387, 0.5013, 0.9903], ["Te", "2i", 0.3922, 0.209, 0.8902], ["Te", "2i", 0.3925, 0.4688, 0.7223], ["Te", "2i", 0.4639, 0.8162, 0.3667], ["Cl", "2i", 0.0224, 0.1058, 0.6825], ["Cl", "2i", 0.0301, 0.7047, 0.9746], ["Cl", "2i", 0.0402, 0.325, 0.5562], ["Cl", "2i", 0.0515, 0.9184, 0.8433], ["Cl", "2i", 0.1197, 0.6537, 0.2412], ["Cl", "2i", 0.1593, 0.4199, 0.3799], ["Cl", "2i", 0.2019, 0.6889, 0.7877], ["Cl", "2i", 0.2432, 0.2273, 0.1161], ["Cl", "2i", 0.2748, 0.9104, 0.5696], ["Cl", "2i", 0.2656, 0.0333, 0.2814], ["Cl", "2i", 0.4836, 0.6554, 0.5734], ["Cl", "2i", 0.4754, 0.0737, 0.1365]], "relaxed_in": "r²SCAN+rVV10", "starting_structure": "a calculated one from the Materials Project"}, "ground_state": {"method": "r²SCAN+rVV10", "program": "dft", "energy_above_hull_meV_per_atom": 0, "magnetic_order": "none"}, "notes_on_the_results": {"notes": ["By Löwdin's projections, Cu's d orbitals hold 9.84 electrons, and dxy + dx²−y² − (dxz + dyz)/2 − dz² is +0.13, with z along the axis of Vzz. These counts move charge from anions to cations, so they compare only between sites with like neighbours, and to about 0.03 electron. A positive imbalance makes Vzz more positive, but uneven p orbitals, which aren't counted, often outweigh it.", "Where the asymmetry is near 1, Vzz's sign and axis say little.", "The remaining notes are on the crystal's structure and ground state.", "The ground state's band edges weren't searched for again with spin–orbit coupling, so its gap with that may be too wide."]}, "run_times": {"this_property": ["r²SCAN+rVV10 single point with electric field gradients (46 atoms, 36 k-points): 90 s on 16 vCPUs (Intel Xeon).", "r²SCAN+rVV10 single point (46 atoms, 36 k-points): 1.8 min on 16 vCPUs (AMD EPYC).", "Together these used 53 vCPU-minutes."]}}